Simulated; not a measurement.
{"what": "One Ar atom of 50 eV hits Ge(100)-(2×1), with one Cl on each dimer atom, along the normal, as an ion from a plasma would", "aimed_at": "point 1 of an evenly scattered sequence", "series": "Other records change one of the energy, the projectile, the angle, the aim and the surface.", "method": "Born–Oppenheimer dynamics on r²SCAN forces from plane-wave PAW DFT in VASP, at a cutoff of 400 eV, with the PAW files Ge_d, H_GW, Cl_h and Ar_GW, the Γ point, Gaussian smearing of 0.08 eV and no dipole correction. Our script moved the atoms by velocity Verlet, with a varying time step. The slab was relaxed in r²SCAN, to forces of 0.04 eV/Å, and starts at rest, with no thermal or zero-point motion. The Ar arrives as a neutral atom with 50 eV far from the surface, and stands for an ion that has been neutralised on its way in. The atoms at the slab's back are on weak springs, with friction and a mass of at least 16 daltons, so that they take up the shock as a deep solid would. Atoms over 6.4 Å to the side of the first contact have a weaker friction, which takes up what would have spread sideways, unless the projectile has touched them or they're off their sites. Spin-polarised states are tried as atoms come loose. They're also tried every 70 steps while a bond is broken. From 188 fs on, up to 32 more trials come every four steps while a recoil of B, C, N, O, S, Se, Mo or W that has been torn from its bonds has no moment, or has come back with a high spin (when a lower one is tried), and up to 20 of them every ten steps while a bond is broken and there's no spin. A torn recoil counts as loose. If a trial's state is lower, and the atom or group that gains the moment is loose, that gets the difference back as motion, having been pulled back by too high a state. Otherwise the difference is lost. Whatever comes clear of the slab is taken out of the cell, and its energy is corrected for the rest of its way by calculating it and the slab apart. The run ends 60 fs after the last atom had 1 eV or was on its way out, or at a limit of time or steps. It goes on for up to 510 fs after the hardest collision while a halogen, or a projectile heavier than He, is driven in and most of the energy is potential, since it may then rebound. If a bond has changed, an atom other than H is over 2 Å from its place, or the slab has gained or lost an atom, it's then relaxed with its back held, which is a sudden quench. But this flight was stopped early, at 301 fs, and wasn't relaxed, so its greatest and closest values are those up to then.", "surface": "The slab was cut from the bulk crystal, with 7 atomic layers and an H-capped back. The lowest 2 layers and their H are held. For this impact it was repeated sideways, to 2 times the area and thickened by 2.8 Å of its crystal. The cell is Ge₁₄₄Cl₁₆H₃₂, over 256 Å², and 14.1 Å thick. Here only 64 atoms count as its back, and the rest are free.", "known_errors": "This is one trajectory, and no yield or mean. The first collision changes smoothly with the aim and the energy, but what leaves and what damage stays can change wholly with a shift of a few tenths of an Å, as a real surface's vibrations would bring. The surface is undamaged, where one under a plasma is soon disordered. The electrons stay in their ground state, so an ion's neutralisation energy and any heating of the electrons are left out. Along the part of its path that lies no more than 1 Å outside the slab, Lindhard and Scharff's formula puts the projectile's loss to them at 2.7 eV (5% of its energy), which is only a rough guide for so slow an atom. The usual cells' sizes and frictions were tested with the learned potential NEP89 and a ZBL repulsion, on 780 impacts of Ar at 25 to 75 eV on 13 surfaces, against cells of about 800 to 1,500 atoms, which for the amorphous ones were wider but no deeper. The projectile's fate was the same in 97%, and the energy that it kept differed by a mean 0.4% of the impact's. Where either cell lost an atom off its top, both lost as many in about 70%. The counts of broken bonds differed by 28% of their mean. This sort of impact hasn't been checked against measurements.", "doubts": ["Some of these results are doubtful; see the notes after them."], "depths": "Depths count down from the host's top, which is the highest atom of its own elements in the slab at rest, outside any loose molecule, and are negative above that. Bonds are judged by distance.", "first_atoms_near_the_line_of_flight_in_r²SCAN": [{"atom": "Cl", "depth_Å": -2.03, "off_the_line_by_Å": 0.9, "bonded_to": "1 Ge", "its_shortest_bond_Å": 2.16, "Bader_charge_e": -0.51}, {"atom": "Ge", "depth_Å": 0.0, "off_the_line_by_Å": 0.65, "bonded_to": "3 Ge and 1 Cl", "its_shortest_bond_Å": 2.16, "Bader_charge_e": 0.51}, {"atom": "Ge", "depth_Å": 1.25, "off_the_line_by_Å": 1.46, "bonded_to": "4 Ge", "its_shortest_bond_Å": 2.45}, {"atom": "Ge", "depth_Å": 2.79, "off_the_line_by_Å": 1.92, "bonded_to": "4 Ge", "its_shortest_bond_Å": 2.43}], "outcome_in_r²SCAN": "The Ar is reflected, and keeps 4.88 eV (9.8% of its energy). Nothing else leaves within 301 fs. Loose when it was stopped, with its fate open: GeCl₂ (2.7 Å above the host's top, going up with 0.2 eV along the normal) and Cl (6.7 Å above the host's top, going up with 1.2 eV along the normal). The computing time ran out before the impact was over, so the slab wasn't relaxed.", "the_trajectory_in_r²SCAN": {"fs": 301, "steps": 159, "the_projectile's_greatest_depth_Å": 0.02, "its_closest_approaches_Å": {"Cl": 1.5, "Ge": 1.6}, "falls_to_a_lower_electronic_state": ["0.07 eV at 84 fs"], "what_came_clear": [{"what": "Ar", "through": "the top", "clear_after_fs": 196, "kinetic_energy_far_away_eV": 4.88, "degrees_from_the_normal": 30, "turned_by_degrees": 150, "cost_of_the_rest_of_its_way_when_taken_out_eV": -0.01}], "greatest_kinetic_energy_of_one_of_the_slab's_atoms_eV": {"Ge": {"in_the_trajectory": 8.71, "from_a_head-on_collision_of_two_free_atoms": 45.79}, "Cl": {"in_the_trajectory": 22.83, "from_a_head-on_collision_of_two_free_atoms": 49.82}}, "where_the_energy_is_at_the_end_eV": {"the_motion_of_all_that_left": 4.88, "the_motion_of_all_that_stayed": 15.2, "potential_energy": 23.03, "taken_up_by_friction": 6.72, "lost_in_changes_of_electronic_state": 0.07, "lost_by_the_total's_error": 0.09}, "some_steps": {"columns": ["fs", "the projectile's depth, Å", "its kinetic energy, eV", "its nearest atom, Å", "the slab's kinetic energy, eV", "the potential energy, eV"], "rows": [[0.8, -5.6, 50.01, "Cl 3.68", 0.0, -0.01], [5.0, -4.95, 49.94, "Cl 3.06", 0.0, 0.06], [9.2, -4.3, 49.09, "Cl 2.45", 0.01, 0.91], [13.5, -3.65, 44.06, "Cl 1.89", 0.21, 5.73], [18.2, -3.02, 30.06, "Cl 1.51", 3.43, 16.59], [19.3, -2.89, 27.06, "Cl 1.50", 5.38, 17.67], [24.1, -2.44, 22.83, "Cl 1.77", 16.62, 10.57], [30.2, -1.96, 24.05, "Ge 2.41", 23.17, 2.8], [47.9, -0.75, 19.94, "Ge 2.25", 22.38, 7.71], [91.0, -0.19, 2.96, "Ge 2.38", 27.59, 19.17], [148.8, -2.31, 4.85, "Cl 3.09", 17.68, 25.53], [190.4, -4.04, 4.87, "Cl 3.97", 16.66, 25.48], [231.8, null, null, null, 15.6, 25.14], [273.8, null, null, null, 13.87, 25.27]]}}, "the_hardest_collision": {"about": "The step with the greatest force on the projectile, before anything had left. Its potential energy counts from the slab at rest and the projectile far away, and is a single point in each method on r²SCAN's structures. ", "fs": 19.3, "depth_Å": -2.89, "nearest_atom": "Cl", "distance_Å": 1.5, "r²SCAN_force_eV_per_Å": 43.0, "the_projectile's_kinetic_energy_eV": 27.06, "potential_energy_eV": {"r²SCAN": 17.67, "r²SCAN+rVV10": 17.51, "PBEsol": 16.6, "RPBE": 17.74}, "the_methods'_spread": "1.14 eV, which is 2% of the impact's energy"}, "starting_structure": {"about": "36 atoms at and beneath the first contact, relaxed in r²SCAN. All places are in Cartesian Å, with x and y from the aim, and z from the host's top. The line of flight crosses x = y = 0 at z = 4.02.", "cell": [[11.313, 11.313, 0.0], [-11.313, 11.313, 0.0], [0.0, 0.0, 28.1]], "r²SCAN_gap_on_these_k-points_eV": 1.06, "atoms": ["Cl -0.90 -0.01 2.03", "Cl 1.93 2.82 2.02", "Cl 1.92 -2.83 2.03", "Cl -3.73 2.82 2.03", "Cl -3.73 -2.84 2.03", "Cl 4.75 0.00 2.03", "Cl -0.91 5.65 2.03", "Cl -0.91 -5.66 2.03", "Ge -0.38 -0.53 0.00", "Ge 1.40 -2.32 0.00", "Ge 2.44 2.30 0.00", "Ge 4.23 0.51 0.00", "Ge -3.21 -3.36 0.00", "Ge -1.42 -5.14 0.00", "Ge -4.25 3.34 0.00", "Ge -1.42 6.17 0.00", "Ge 0.57 1.35 -1.25", "Ge -2.26 -1.48 -1.25", "Ge 3.27 -1.36 -1.25", "Ge 0.44 -4.19 -1.25", "Ge -2.38 4.30 -1.25", "Ge 3.40 4.18 -1.25", "Ge -5.21 1.47 -1.25", "Ge 6.10 1.47 -1.25", "Ge -0.91 2.82 -2.56", "Ge -3.74 0.00 -2.56", "Ge 4.75 -2.83 -2.56", "Ge 1.92 0.00 -2.79", "Ge -0.91 -2.83 -2.79", "Ge 4.75 2.82 -2.80", "Ge -2.32 1.41 -4.01", "Ge 0.51 4.24 -4.01", "Ge 0.51 -1.42 -4.17", "Ge 3.34 1.41 -4.17", "Ge -2.32 -4.25 -4.17", "Ge -0.92 0.01 -5.50"]}, "notes_on_the_results": {"doubts": ["The run reached its limit of computing time at 301 fs, while an atom was still fast or loose or might rebound, so more might yet have happened."]}, "run_times": ["r²SCAN relaxation in VASP (192 atoms): 2,126 s on 32 vCPUs (Intel Xeon).", "single points of a free atom or molecule in VASP, in several spin states (r²SCAN) (1 atoms): 32 s on 16 vCPUs (AMD EPYC).", "a leg of a r²SCAN trajectory in VASP, 13 runs (193 atoms): 7,394 to 36,717 s each on 32 vCPUs (AMD EPYC, Intel Xeon).", "single points in VASP (r²SCAN, r²SCAN+rVV10, PBEsol, RPBE), 2 runs (192 to 193 atoms): 1,191 to 3,815 s each on 32 vCPUs (AMD EPYC).", "single points of a free atom or molecule in VASP, in several spin states (r²SCAN, r²SCAN+rVV10, PBEsol, RPBE) (1 atoms): 54 s on 16 vCPUs (AMD EPYC).", "r²SCAN single point in VASP, with Bader's charges by critic2 (192 atoms): 836 s on 32 vCPUs (AMD EPYC)."]}